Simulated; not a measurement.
{"fragment": "TaCl3", "formula": "TaCl3", "face": "TaSi₂(10-12)", "about": "Part of a network of reactions for the thermal atomic layer deposition of TaSi2 on itself. The slab was cut from the crystal at rev-vdW-DF2's lattice (a = 4.800, c = 6.586 Å), and is 7.6 Å thick, with its lowest 52% of atoms held and Si outermost. In rev-vdW-DF2 it had the lowest surface energy of 24 endings of 6 low-index faces that aren't polar, each in its smallest cell, at chemical potentials midway between those of the film's equilibria with its two neighbouring solids. In rev-vdW-DF2's tests of this slab with Cl, CO and an adatom, a finer k-mesh than the energies' moved an energy of adsorption by up to 0.009 eV (0.6%), a wider cell (where the site was the same) by 0.01 eV (0.7%), and more held layers by 0.06 eV (3.8%), where the percentages are of those energies' mean size.", "method": "Plane-wave PAW DFT. rev-vdW-DF2 made the structures and vibrations, from starts that learned potentials proposed, and r²SCAN+rVV10, optB88-vdW and RPBE are single points on those structures. optB88-vdW is close kin to rev-vdW-DF2, so their agreement shows little, and RPBE has no dispersion, so it binds large fragments too weakly. A star marks what is adsorbed. Each fragment is alone in its cell on a clean face, where a film that grows is crowded and rough. Energies are electronic, with no zero-point energy unless they say so. The slab is Ta27Si60, with its lowest 45 atoms held, in a cell of 1.53 nm² by 25 Å, with a dipole correction. Its k-mesh is 2×2 shifted for structures and 3×3 shifted for energies, which are extrapolated from a Gaussian smearing of 0.2 eV. Each energy had a search for lower electronic states. rev-vdW-DF2's also tested for a magnet, and the other methods have spin only where it found one. Free molecules and solids were relaxed in rev-vdW-DF2 too, in cells and meshes of their own, and each method has one cutoff for them and the slab. Atoms count as bonded within 1.22 times the sum of their covalent radii plus 0.1 Å, and hollows of different stacking aren't told apart. Wavenumbers are with the slab held still, so by the reduced mass the stretch of a bond to one of its atoms is too low, by up to about half where that atom is much the lighter.", "search": "The learned potential PET-MAD relaxed 112 starts, which were made by docking it at random sites. It then tried 64 changes to the lowest. Another learned potential relaxed 144 more starts. DFT relaxed 5 of the proposed structures.", "known_errors": ["Against 9 binding energies of H, O and small molecules on Ru, Rh and Ir, derived from measurements, the mean absolute error was 0.33 eV (29% of the mean size) in rev-vdW-DF2, 0.49 (43%) in r²SCAN+rVV10, 0.33 (29%) in optB88-vdW and 0.29 (25%) in RPBE. In rev-vdW-DF2, all of them were too strong. RPBE's error is mostly that of NH₃ and two alkanes, which it binds too weakly or not at all. In rev-vdW-DF2, 7 differences between them of over 0.2 eV (0.61 on average) were 25% off, and 100% had the right sign. So rev-vdW-DF2 missed our pass mark (0.2 eV and 25%, with differences under 50% off and 85% right in sign). Trends between faces are barely tested. No measured case had a halogen, a precursor or a large ligand, or was on Mo or a compound.", "In all 26 whole reactions that were checked against tabulated enthalpies (of metal halides, carbonyls and RuO₄), all four methods put the way from the gaseous precursor to the film too far uphill, by a mean 1.6 to 1.9 eV a molecule (47% to 57% of the mean size). Their spread doesn't show this error, and how it's shared among the steps is unknown.", "A random 75 early fragments were searched again, about three times as hard and from another seed. In rev-vdW-DF2 that found a state over 0.1 eV lower (3% of a mean formation energy) in 6 of them, by at most 0.8 eV. The larger ones among them had had about 50 to 65 starts on PET-MAD, where later ones have 112."], "first_starts_that_became_something_else_on_PET-MAD": {"TaCl2* + Cl*": 1}, "adsorption_energy_eV": {"reaction": "TaCl3(g) → TaCl3*", "rev-vdW-DF2": -4.31, "r²SCAN+rVV10": -4.47, "optB88-vdW": -4.19, "RPBE": -2.97, "range": "1.50 eV, 38% of their mean size (0.28 eV without RPBE)", "signs": "agree"}, "formation_energy_eV": {"reaction": "Ta(solid) + 3 HCl(g) → TaCl3* + 1.5 H2(g)", "rev-vdW-DF2": -4.21, "r²SCAN+rVV10": -4.6, "optB88-vdW": -4.37, "RPBE": -3.16, "range": "1.44 eV, 35% of their mean size (0.39 eV without RPBE)", "signs": "agree"}, "desorption": {"about": "Whole, by detailed balance with an ideal gas, assuming that every collision sticks with no barrier, on 15 sites a nm². It may react sooner. The adsorbate's atoms vibrate harmonically on a rigid slab, with imaginary modes and those under 50 cm⁻¹ raised to that, which understates the entropy of what is loosely bound.", "°C": [200, 300, 400], "rev-vdW-DF2_zero_point_change_on_adsorbing_eV": 0.03, "free_energy_of_adsorption_at_10_Pa_eV": {"rev-vdW-DF2": [-2.9, -2.63, -2.35], "r²SCAN+rVV10": [-3.07, -2.79, -2.51], "optB88-vdW": [-2.78, -2.5, -2.23], "RPBE": [-1.57, -1.29, -1.01]}, "log10_rate_constant_per_s": {"rev-vdW-DF2": [-27.3, -19.5, -14.0], "r²SCAN+rVV10": [-29.0, -20.9, -15.2], "optB88-vdW": [-26.0, -18.4, -13.1], "RPBE": [-13.0, -7.7, -4.0], "range": [16.0, 13.2, 11.2], "range_without_RPBE": [3.0, 2.5, 2.1]}}, "in_rev-vdW-DF2": {"bonded": "Ta to 4 Si and 2 Ta; Cl to 1 Ta (×2)", "bonds_to_the_slab_Å": {"Ta1–Si(s)": [2.58, 2.61, 2.66, 2.88], "Ta1–Ta(s)": [2.97, 3.44], "Cl3–Ta(s)": [2.57], "Cl4–Ta(s)": [2.6]}, "own_bonds_Å": {"Ta1–Cl2": 2.36, "Ta1–Cl3": 2.48, "Ta1–Cl4": 2.49}, "bader_charge_e": -0.29, "bader_charges_e": {"Ta1": 1.47, "Cl2": -0.56, "Cl3": -0.6, "Cl4": -0.59}, "work_function_eV": {"clean": 4.94, "with_it": 5.19}, "d_band_centre_of_the_bonded_atoms_when_clean_eV": 0.62, "largest_move_of_a_slab_atom_Å": 0.94, "wavenumbers_cm-1": "57 67 85 92 120 131 141 186 217 257 273 332", "poses_and_their_eV_above_it_on_the_structures_mesh": [["Ta to 4 Si and 2 Ta; Cl to 1 Ta (×2)", 0.0], ["Ta to 4 Si and 2 Ta; Cl to 1 Ta (×2)", 0.15], ["Ta to 5 Si and 2 Ta; Cl to 1 Si; Cl to 1 Ta", 0.18], ["Ta to 3 Si and 3 Ta; Cl to 1 Ta (×2)", 0.24]], "structure_Å": "Ta1 0.00 0.00 1.05; Cl2 1.09 -0.76 2.99; Cl3 -1.82 -1.54 1.70; Cl4 0.43 2.30 1.90; Si(s) -0.28 -0.22 -1.54; Ta(s) -2.71 -1.22 -0.69; Ta(s) 0.51 2.35 -0.70; Si(s) 1.52 -1.82 -0.58; Si(s) 2.35 0.55 -0.09; Si(s) -1.99 1.26 0.00"}, "doubts": ["Some of these results are doubtful; see the notes after them."], "notes_on_the_results": {"doubts": ["It moves distant atoms of the slab by up to 0.94 Å, so its energy may include a change of the face itself.", "Each method takes the free molecule at its own lowest spin, with 0 unpaired electrons in rev-vdW-DF2, but 2 in RPBE. On the surface they all began from rev-vdW-DF2's spin, so one that favours another may bind it too weakly, by up to several tenths of an eV."]}, "run_times": ["a search for a fragment's poses with the learned potential PET-MAD (91 atoms): 608 s on 16 vCPUs (AMD EPYC).", "relaxations with a learned potential, and not DFT (91 atoms): 23 s on one shared H100.", "rev-vdW-DF2 relaxation of a slab, 6 runs (87 to 91 atoms): 36 to 251 s each on 16 vCPUs (AMD EPYC, Intel Xeon).", "rev-vdW-DF2 single point on a slab, with a search for lower electronic states, 3 runs (87 to 91 atoms): 24 to 441 s each on 16 vCPUs (AMD EPYC).", "r²SCAN+rVV10 single point on a slab, with a search for lower electronic states, 2 runs (87 to 91 atoms): 135 to 297 s each on 16 vCPUs (AMD EPYC).", "optB88-vdW single point on a slab, with a search for lower electronic states, 2 runs (87 to 91 atoms): 43 to 88 s each on 16 vCPUs (AMD EPYC).", "RPBE single point on a slab, with a search for lower electronic states, 2 runs (87 to 91 atoms): 48 to 66 s each on 16 vCPUs (AMD EPYC).", "rev-vdW-DF2 force constants of an adsorbate by finite differences in the DFT code (91 atoms): 626 s on 16 vCPUs (AMD EPYC)."]}